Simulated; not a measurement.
{"material": "amorphous Ta₀.₆Si₀.₄O₂.₃ on Si", "family": "amorphous insulators on silicon, germanium and other cubic channels", "design": {"channel": "Si", "host": "Ta", "guest": "Si", "share": 0.4, "nitrogen": 0}, "what": "one periodic stack of amorphous Ta₀.₆Si₀.₄O₂.₃ and Si(001), with two interfaces", "formula": "Ta20O92Si101", "method": "A stack is periodic, with two abrupt interfaces on Si(001), and has no native oxide, interlayer, hydrogen or fixed charge. The insulator has just enough extra anions to take the electrons of the faces' cut bonds. The insulator was melted and quenched between the faces by the learned potential PET-MAD, with every mass set to 25 u, under restraints that keep the channel whole, its back bonds free of anions, the anions apart and the film unpolarised. Then r²SCAN relaxed it for up to about eight steps at one k-point, with the channel's inner planes held, and lined up the two sides by the potentials at their atoms. The insulator's edges are medians over 6 cells of the glass alone, which PET-MAD quenched and r²SCAN relaxed. They are from PBE0 with 1/ε∞ of exact exchange, in one snapshot of PET-MAD's zero-point and 300 K vibrations. The channel's edges are HSE06's at r²SCAN's lattice, with the valence edge raised as spin–orbit coupling raises r²SCAN's. The code is our DFT code, but for the channel's lattice and spin–orbit shift and the glass's ε∞, which are VASP's.", "check_against_measurements": {"summary": "This method failed its check, against internal photoemission from one group on 12 channels and photoemission from seven groups on silicon. Between channels, a change in the insulator's conduction edge over the channel's valence edge was 0.68 eV off (root mean square), where 0.5 was allowed and predicting no change gives 0.70. A change of insulator was 0.69 eV off for electrons, against 0.64, and 0.87 for holes, against 0.92. Without silica, both were about twice as far off as predicting no change. Against internal photoemission, the conduction edges of insulators other than silica lay 0.5 eV too low on silicon, on average, and 0.5 eV too high on germanium. Barriers for holes were 0.7 eV too high on average, and Al₂O₃'s and HfO₂'s on silicon 0.9 to 2.3 eV too high. Nine of the alloy channels weren't compared, SiGe among them. The channel's gap, which the barrier for electrons subtracts, is unchecked, as are the density, the permittivity and the bonds.", "properties": {}}, "caveats": ["The potential feels no long-range field, and it sets where the ions near the interface end up, and so the interface's dipole. Melting eight pairs again in r²SCAN moved their mean barriers by up to 0.7 eV, and the standard errors leave that out.", "A stack has a gap if r²SCAN gives it over 0.3 eV at its one k-point. The others are averaged in, and the mean is unsound if they are the majority.", "By our own rule, a cell is partly crystallised if its cations' strongest Bragg peak is over half a perfect crystal's. Glassy ones have 0.15 to 0.4 of it, and some lie between.", "The hybrid's gaps of these glasses can miss those of real films by about 2 eV either way. Silica's is 9.9 eV against a measured 8.9 (Afanas'ev and Stesmans, 2000)."], "against_photoemission": "This very pair wasn't compared. In the check's Ta₂O₅ on Si, the barrier for holes is 0.53 eV above one group's measured value. This design may miss by another amount.", "this_stack": {"electron_barrier_ev": 0.708, "hole_barrier_ev": 4.553, "r2scan_gap_at_one_k_point_ev": 0.015}, "mean_of_all_stacks": {"electron_barrier_ev": 0.923, "hole_barrier_ev": 4.34, "percent_with_a_gap": 60.0}, "partly_crystallised": false, "strongest_bragg_peak_of_the_cations": 0.264, "mean_atom_of_the_channel_faces": {"bonds_to_insulator_anions": 2.062, "bonds_to_insulator_cations": 0.0, "bonds_along_the_face": 0.0, "share_with_under_four_bonds": 0.0}, "largest_force_left_ev_angstrom": 0.261, "quench_ps": 13.8, "structure_from_learned_potential": {"lattice_angstrom": [[10.88, 0.0, 0.0], [0.0, 10.88, 0.0], [0.0, 0.0, 32.986]], "sites_fractional": [["Si", 0.9634, 0.9913, 0.4148], ["Si", 0.2543, 0.2833, 0.4155], ["Si", 0.0286, 0.521, 0.4127], ["Si", 0.2361, 0.7216, 0.4147], ["Si", 0.5276, 0.02, 0.4111], ["Si", 0.7286, 0.2246, 0.4097], ["Si", 0.4927, 0.4473, 0.4333], ["Si", 0.7616, 0.7857, 0.4115], ["Si", 0.1283, 0.3842, 0.3682], ["Si", 0.3683, 0.1293, 0.377], ["Si", 0.1223, 0.8772, 0.3781], ["Si", 0.3713, 0.625, 0.3687], ["Si", 0.6147, 0.3808, 0.3757], ["Si", 0.8696, 0.1234, 0.3674], ["Si", 0.6275, 0.884, 0.3664], ["Si", 0.8735, 0.6295, 0.3761], ["Si", 0.0011, 0.2522, 0.3299], ["Si", 0.2478, 0.9999, 0.3338], ["Si", 0.0007, 0.7521, 0.3327], ["Si", 0.2539, 0.5032, 0.3275], ["Si", 0.4955, 0.2506, 0.3325], ["Si", 0.7515, 0.0018, 0.3259], ["Si", 0.4989, 0.7499, 0.3298], ["Si", 0.7481, 0.502, 0.3335], ["Si", 0.125, 0.125, 0.2886], ["Si", 0.375, 0.375, 0.2886], ["Si", 0.125, 0.625, 0.2886], ["Si", 0.375, 0.875, 0.2886], ["Si", 0.625, 0.125, 0.2886], ["Si", 0.875, 0.375, 0.2886], ["Si", 0.625, 0.625, 0.2886], ["Si", 0.875, 0.875, 0.2886], ["Si", 0.0, 0.0, 0.2474], ["Si", 0.25, 0.25, 0.2474], ["Si", 0.0, 0.5, 0.2474], ["Si", 0.25, 0.75, 0.2474], ["Si", 0.5, 0.0, 0.2474], ["Si", 0.75, 0.25, 0.2474], ["Si", 0.5, 0.5, 0.2474], ["Si", 0.75, 0.75, 0.2474], ["Si", 0.125, 0.375, 0.2061], ["Si", 0.375, 0.125, 0.2061], ["Si", 0.125, 0.875, 0.2061], ["Si", 0.375, 0.625, 0.2061], ["Si", 0.625, 0.375, 0.2061], ["Si", 0.875, 0.125, 0.2061], ["Si", 0.625, 0.875, 0.2061], ["Si", 0.875, 0.625, 0.2061], ["Si", 0.0, 0.25, 0.1649], ["Si", 0.25, 0.0, 0.1649], ["Si", 0.0, 0.75, 0.1649], ["Si", 0.25, 0.5, 0.1649], ["Si", 0.5, 0.25, 0.1649], ["Si", 0.75, 0.0, 0.1649], ["Si", 0.5, 0.75, 0.1649], ["Si", 0.75, 0.5, 0.1649], ["Si", 0.125, 0.125, 0.1237], ["Si", 0.375, 0.375, 0.1237], ["Si", 0.125, 0.625, 0.1237], ["Si", 0.375, 0.875, 0.1237], ["Si", 0.625, 0.125, 0.1237], ["Si", 0.875, 0.375, 0.1237], ["Si", 0.625, 0.625, 0.1237], ["Si", 0.875, 0.875, 0.1237], ["Si", 0.9968, 0.9985, 0.083], ["Si", 0.2482, 0.2546, 0.0842], ["Si", 0.9939, 0.5041, 0.0822], ["Si", 0.2481, 0.7543, 0.0818], ["Si", 0.4985, 0.9986, 0.0831], ["Si", 0.7486, 0.2548, 0.0823], ["Si", 0.4979, 0.5005, 0.0825], ["Si", 0.7523, 0.7523, 0.0824], ["Si", 0.1204, 0.3758, 0.0438], ["Si", 0.3717, 0.1286, 0.0448], ["Si", 0.1168, 0.8752, 0.0402], ["Si", 0.3755, 0.6284, 0.0418], ["Si", 0.6239, 0.3805, 0.0403], ["Si", 0.875, 0.1272, 0.0432], ["Si", 0.6275, 0.8769, 0.0422], ["Si", 0.876, 0.6342, 0.0388], ["Si", 0.0159, 0.2328, 0.0026], ["Si", 0.2209, 0.0301, 0.006], ["Si", 0.023, 0.7322, 0.9935], ["Si", 0.2267, 0.5198, 0.0051], ["Si", 0.5153, 0.2297, 0.0036], ["Si", 0.7302, 0.0267, 0.0029], ["Si", 0.5222, 0.7332, 0.002], ["Si", 0.7283, 0.5289, 0.0004], ["Ta", 0.5925, 0.6751, 0.5674], ["O", 0.9634, 0.8552, 0.582], ["O", 0.9054, 0.9146, 0.8927], ["O", 0.0082, 0.186, 0.6342], ["O", 0.8334, 0.8643, 0.6498], ["O", 0.7511, 0.1285, 0.8761], ["O", 0.3639, 0.8302, 0.8886], ["O", 0.6566, 0.2438, 0.8043], ["O", 0.934, 0.5838, 0.9016], ["O", 0.9453, 0.4971, 0.6798], ["O", 0.4732, 0.4728, 0.7799], ["Si", 0.8473, 0.7936, 0.6058], ["O", 0.7834, 0.728, 0.7601], ["O", 0.7029, 0.1202, 0.6526], ["Ta", 0.4152, 0.9396, 0.9292], ["O", 0.2921, 0.2488, 0.7764], ["Si", 0.3216, 0.7931, 0.702], ["O", 0.1586, 0.2534, 0.4534], ["Ta", 0.497, 0.7593, 0.4649], ["O", 0.5676, 0.3754, 0.4703], ["O", 0.4505, 0.7078, 0.595], ["O", 0.665, 0.5604, 0.6057], ["O", 0.889, 0.2076, 0.7962], ["Si", 0.4202, 0.8831, 0.7845], ["O", 0.3384, 0.7832, 0.8095], ["Si", 0.95, 0.8606, 0.6815], ["O", 0.4627, 0.3288, 0.5403], ["O", 0.2097, 0.2557, 0.5858], ["O", 0.0032, 0.5628, 0.753], ["O", 0.2904, 0.9643, 0.9685], ["Ta", 0.9194, 0.4224, 0.9231], ["O", 0.4954, 0.9308, 0.4496], ["Si", 0.534, 0.5437, 0.8208], ["O", 0.888, 0.6524, 0.6153], ["O", 0.2524, 0.0812, 0.7232], ["Ta", 0.2957, 0.6576, 0.6213], ["O", 0.3194, 0.764, 0.4537], ["O", 0.8066, 0.1686, 0.5798], ["O", 0.8177, 0.2631, 0.4481], ["Ta", 0.0988, 0.5874, 0.7054], ["O", 0.9899, 0.4312, 0.4509], ["O", 0.5267, 0.7684, 0.5198], ["O", 0.5772, 0.5372, 0.5321], ["Ta", 0.366, 0.3365, 0.5867], ["O", 0.8312, 0.9561, 0.7934], ["O", 0.4767, 0.2876, 0.6248], ["Ta", 0.8404, 0.5986, 0.731], ["O", 0.9481, 0.295, 0.9642], ["O", 0.9931, 0.7696, 0.9474], ["O", 0.8602, 0.7367, 0.8412], ["Ta", 0.3592, 0.3851, 0.7483], ["O", 0.6171, 0.6617, 0.8117], ["Si", 0.2321, 0.4456, 0.9171], ["O", 0.6235, 0.1298, 0.9941], ["O", 0.6269, 0.1246, 0.4267], ["Ta", 0.7459, 0.9807, 0.9027], ["O", 0.2446, 0.1394, 0.6494], ["Ta", 0.7178, 0.8087, 0.8113], ["O", 0.3772, 0.6899, 0.6708], ["Si", 0.5822, 0.3967, 0.5176], ["O", 0.4107, 0.8389, 0.7372], ["O", 0.4839, 0.5863, 0.4512], ["O", 0.6216, 0.6285, 0.9876], ["O", 0.2288, 0.478, 0.7291], ["Ta", 0.8332, 0.218, 0.6337], ["O", 0.9605, 0.7197, 0.6983], ["Ta", 0.5707, 0.2242, 0.6747], ["O", 0.6801, 0.867, 0.8654], ["O", 0.1209, 0.7544, 0.86], ["O", 0.2443, 0.5818, 0.8984], ["O", 0.7889, 0.9821, 0.9604], ["Ta", 0.8038, 0.5189, 0.6397], ["O", 0.0679, 0.891, 0.653], ["Ta", 0.7694, 0.2762, 0.7602], ["O", 0.4602, 0.0934, 0.68], ["O", 0.4127, 0.5809, 0.846], ["O", 0.1287, 0.6232, 0.4294], ["O", 0.1057, 0.0737, 0.7836], ["O", 0.9478, 0.2798, 0.5233], ["O", 0.5415, 0.2518, 0.889], ["O", 0.6312, 0.2298, 0.7268], ["O", 0.9868, 0.0859, 0.4535], ["Si", 0.1422, 0.1507, 0.6146], ["O", 0.8657, 0.3771, 0.5967], ["Si", 0.4141, 0.2386, 0.9142], ["O", 0.1223, 0.1326, 0.9891], ["O", 0.4365, 0.3381, 0.7022], ["Si", 0.248, 0.1026, 0.7712], ["O", 0.3586, 0.3791, 0.4328], ["O", 0.1234, 0.6199, 0.9909], ["O", 0.6178, 0.4483, 0.8459], ["Ta", 0.9837, 0.2606, 0.4665], ["O", 0.3639, 0.1006, 0.9084], ["O", 0.5762, 0.9916, 0.9245], ["O", 0.8281, 0.3522, 0.8819], ["O", 0.8642, 0.8847, 0.4292], ["O", 0.1987, 0.7823, 0.5974], ["Si", 0.3162, 0.0537, 0.6809], ["Si", 0.8343, 0.2975, 0.5545], ["O", 0.7923, 0.4792, 0.9591], ["O", 0.6678, 0.7465, 0.448], ["Ta", 0.2927, 0.7045, 0.8592], ["Ta", 0.9668, 0.7502, 0.8864], ["O", 0.4681, 0.8022, 0.9627], ["O", 0.3044, 0.9094, 0.6712], ["O", 0.1957, 0.7311, 0.7186], ["O", 0.7213, 0.7919, 0.5797], ["O", 0.2749, 0.4533, 0.9642], ["O", 0.135, 0.0226, 0.5898], ["O", 0.7103, 0.3396, 0.5332], ["O", 0.0917, 0.4011, 0.9122], ["O", 0.3491, 0.0149, 0.7921], ["O", 0.3288, 0.4991, 0.5947], ["O", 0.4506, 0.2664, 0.961], ["Ta", 0.9367, 0.0596, 0.7656], ["Ta", 0.6789, 0.2868, 0.8586], ["O", 0.7289, 0.3464, 0.6576], ["O", 0.7799, 0.4471, 0.7552], ["O", 0.1668, 0.5805, 0.6501], ["O", 0.5643, 0.8933, 0.7947], ["O", 0.7297, 0.5961, 0.6847], ["Si", 0.092, 0.8869, 0.6045], ["O", 0.3216, 0.3426, 0.8974], ["O", 0.952, 0.9531, 0.7191], ["O", 0.8646, 0.1735, 0.7238]]}, "structure_after_r2scan": {"lattice_angstrom": [[10.88, 0.0, 0.0], [0.0, 10.88, 0.0], [0.0, 0.0, 32.986]], "sites_fractional": [["Si", 0.9705, 0.9827, 0.4119], ["Si", 0.2633, 0.2752, 0.4141], ["Si", 0.0361, 0.512, 0.4126], ["Si", 0.2451, 0.7111, 0.4138], ["Si", 0.536, 0.0082, 0.4112], ["Si", 0.737, 0.2135, 0.4084], ["Si", 0.5064, 0.4295, 0.4323], ["Si", 0.7695, 0.7779, 0.4089], ["Si", 0.1348, 0.3779, 0.3679], ["Si", 0.3752, 0.1203, 0.3775], ["Si", 0.1303, 0.87, 0.3773], ["Si", 0.3794, 0.6165, 0.3681], ["Si", 0.6237, 0.3712, 0.3745], ["Si", 0.8762, 0.1162, 0.3654], ["Si", 0.632, 0.8766, 0.3653], ["Si", 0.8807, 0.6215, 0.3757], ["Si", 0.0028, 0.2518, 0.3294], ["Si", 0.2502, 0.9985, 0.3332], ["Si", 0.0024, 0.7498, 0.3324], ["Si", 0.254, 0.5023, 0.3269], ["Si", 0.4964, 0.2473, 0.3324], ["Si", 0.7506, 1.0, 0.3251], ["Si", 0.4985, 0.7484, 0.3291], ["Si", 0.7503, 0.5004, 0.3329], ["Si", 0.125, 0.125, 0.2886], ["Si", 0.375, 0.375, 0.2886], ["Si", 0.125, 0.625, 0.2886], ["Si", 0.375, 0.875, 0.2886], ["Si", 0.625, 0.125, 0.2886], ["Si", 0.875, 0.375, 0.2886], ["Si", 0.625, 0.625, 0.2886], ["Si", 0.875, 0.875, 0.2886], ["Si", 0.0, 0.0, 0.2474], ["Si", 0.25, 0.25, 0.2474], ["Si", 0.0, 0.5, 0.2474], ["Si", 0.25, 0.75, 0.2474], ["Si", 0.5, 0.0, 0.2474], ["Si", 0.75, 0.25, 0.2474], ["Si", 0.5, 0.5, 0.2474], ["Si", 0.75, 0.75, 0.2474], ["Si", 0.125, 0.375, 0.2061], ["Si", 0.375, 0.125, 0.2061], ["Si", 0.125, 0.875, 0.2061], ["Si", 0.375, 0.625, 0.2061], ["Si", 0.625, 0.375, 0.2061], ["Si", 0.875, 0.125, 0.2061], ["Si", 0.625, 0.875, 0.2061], ["Si", 0.875, 0.625, 0.2061], ["Si", 0.0, 0.25, 0.1649], ["Si", 0.25, 0.0, 0.1649], ["Si", 0.0, 0.75, 0.1649], ["Si", 0.25, 0.5, 0.1649], ["Si", 0.5, 0.25, 0.1649], ["Si", 0.75, 0.0, 0.1649], ["Si", 0.5, 0.75, 0.1649], ["Si", 0.75, 0.5, 0.1649], ["Si", 0.125, 0.125, 0.1237], ["Si", 0.375, 0.375, 0.1237], ["Si", 0.125, 0.625, 0.1237], ["Si", 0.375, 0.875, 0.1237], ["Si", 0.625, 0.125, 0.1237], ["Si", 0.875, 0.375, 0.1237], ["Si", 0.625, 0.625, 0.1237], ["Si", 0.875, 0.875, 0.1237], ["Si", 0.9968, 0.9979, 0.0824], ["Si", 0.25, 0.2526, 0.0835], ["Si", 0.996, 0.5027, 0.0817], ["Si", 0.2495, 0.7525, 0.0818], ["Si", 0.4992, 0.9986, 0.0826], ["Si", 0.7504, 0.2524, 0.082], ["Si", 0.4994, 0.4985, 0.0823], ["Si", 0.7549, 0.7508, 0.0824], ["Si", 0.1221, 0.3741, 0.0428], ["Si", 0.3742, 0.1281, 0.0426], ["Si", 0.1186, 0.8738, 0.0399], ["Si", 0.3771, 0.6263, 0.0414], ["Si", 0.6253, 0.3771, 0.0398], ["Si", 0.8755, 0.1259, 0.0412], ["Si", 0.6304, 0.8762, 0.0422], ["Si", 0.8797, 0.6341, 0.0379], ["Si", 0.0198, 0.2304, 0.0011], ["Si", 0.2224, 0.027, 0.0051], ["Si", 0.0289, 0.7307, 0.9928], ["Si", 0.2299, 0.5172, 0.0043], ["Si", 0.5199, 0.2277, 0.0014], ["Si", 0.7312, 0.0226, 0.0009], ["Si", 0.5277, 0.73, 0.0032], ["Si", 0.7309, 0.5266, 0.0012], ["Ta", 0.6156, 0.6334, 0.563], ["O", 0.9921, 0.7955, 0.5699], ["O", 0.9068, 0.9064, 0.8905], ["O", 0.0377, 0.1407, 0.6301], ["O", 0.8614, 0.8225, 0.6374], ["O", 0.7588, 0.1336, 0.8773], ["O", 0.3593, 0.8193, 0.8913], ["O", 0.6902, 0.2406, 0.8025], ["O", 0.9237, 0.5879, 0.9023], ["O", 0.9691, 0.4586, 0.6754], ["O", 0.4871, 0.4644, 0.7727], ["Si", 0.8763, 0.7416, 0.5957], ["O", 0.7944, 0.6963, 0.7563], ["O", 0.7217, 0.0789, 0.6518], ["Ta", 0.4156, 0.9315, 0.9297], ["O", 0.3142, 0.2314, 0.7755], ["Si", 0.3305, 0.7617, 0.7029], ["O", 0.1682, 0.2439, 0.4518], ["Ta", 0.5093, 0.7415, 0.464], ["O", 0.5809, 0.3459, 0.4672], ["O", 0.4778, 0.6612, 0.5934], ["O", 0.6891, 0.5193, 0.6011], ["O", 0.9132, 0.1722, 0.7833], ["Si", 0.4422, 0.8664, 0.7773], ["O", 0.3566, 0.8045, 0.812], ["Si", 0.9753, 0.821, 0.6699], ["O", 0.4769, 0.2958, 0.5372], ["O", 0.2262, 0.2157, 0.5784], ["O", 0.0189, 0.5331, 0.7485], ["O", 0.2862, 0.9558, 0.9673], ["Ta", 0.9202, 0.4231, 0.9228], ["O", 0.5068, 0.9159, 0.4493], ["Si", 0.5342, 0.5402, 0.8146], ["O", 0.9125, 0.6025, 0.6089], ["O", 0.2673, 0.1261, 0.71], ["Ta", 0.3144, 0.6259, 0.6156], ["O", 0.3319, 0.7471, 0.4527], ["O", 0.8291, 0.127, 0.5823], ["O", 0.8291, 0.2538, 0.4458], ["Ta", 0.1163, 0.5462, 0.7008], ["O", 0.9985, 0.4217, 0.4509], ["O", 0.5397, 0.7361, 0.5189], ["O", 0.6046, 0.4992, 0.527], ["Ta", 0.3823, 0.2957, 0.584], ["O", 0.8552, 0.9271, 0.7784], ["O", 0.492, 0.2428, 0.6217], ["Ta", 0.8577, 0.5736, 0.7263], ["O", 0.9564, 0.291, 0.961], ["O", 0.0068, 0.7698, 0.9457], ["O", 0.8677, 0.7304, 0.8385], ["Ta", 0.3824, 0.36, 0.7432], ["O", 0.6231, 0.6571, 0.809], ["Si", 0.2379, 0.4447, 0.916], ["O", 0.6231, 0.1232, 0.9899], ["O", 0.6376, 0.1122, 0.4257], ["Ta", 0.748, 0.9804, 0.8997], ["O", 0.277, 0.0754, 0.6345], ["Ta", 0.7341, 0.7979, 0.8055], ["O", 0.3837, 0.6877, 0.6637], ["Si", 0.6001, 0.3562, 0.515], ["O", 0.4311, 0.7752, 0.7379], ["O", 0.5016, 0.5675, 0.451], ["O", 0.6257, 0.6262, 0.9866], ["O", 0.2462, 0.4362, 0.7197], ["Ta", 0.862, 0.1796, 0.6379], ["O", 0.9771, 0.6882, 0.6927], ["Ta", 0.5954, 0.1852, 0.6708], ["O", 0.6956, 0.8807, 0.8549], ["O", 0.1248, 0.7445, 0.8562], ["O", 0.2631, 0.5771, 0.8952], ["O", 0.7877, 0.9776, 0.9576], ["Ta", 0.8253, 0.4734, 0.6359], ["O", 0.0963, 0.8349, 0.641], ["Ta", 0.7865, 0.2485, 0.7533], ["O", 0.4782, 0.0556, 0.6765], ["O", 0.4045, 0.5784, 0.8343], ["O", 0.1364, 0.6147, 0.4287], ["O", 0.1293, 0.0473, 0.7684], ["O", 0.9592, 0.2482, 0.5227], ["O", 0.5385, 0.2432, 0.8829], ["O", 0.6523, 0.1792, 0.7254], ["O", 0.9974, 0.0766, 0.4501], ["Si", 0.1619, 0.1046, 0.6053], ["O", 0.8839, 0.3356, 0.5961], ["Si", 0.4187, 0.2346, 0.9125], ["O", 0.1255, 0.1301, 0.9872], ["O", 0.4722, 0.3086, 0.7005], ["Si", 0.2675, 0.0959, 0.7586], ["O", 0.3684, 0.3698, 0.4317], ["O", 0.1275, 0.6171, 0.9889], ["O", 0.6104, 0.4427, 0.8417], ["Ta", 0.9935, 0.2487, 0.4658], ["O", 0.3691, 0.0958, 0.91], ["O", 0.5785, 0.9744, 0.9171], ["O", 0.8265, 0.3597, 0.8803], ["O", 0.87, 0.8785, 0.4267], ["O", 0.2318, 0.7467, 0.5846], ["Si", 0.3318, 0.0354, 0.6774], ["Si", 0.8473, 0.2515, 0.5555], ["O", 0.7954, 0.4728, 0.96], ["O", 0.6777, 0.7338, 0.4453], ["Ta", 0.2965, 0.7034, 0.856], ["Ta", 0.973, 0.7467, 0.8856], ["O", 0.4751, 0.8027, 0.964], ["O", 0.2939, 0.8973, 0.6877], ["O", 0.2105, 0.6875, 0.7177], ["O", 0.7515, 0.7431, 0.5693], ["O", 0.2798, 0.4527, 0.963], ["O", 0.1433, 0.9812, 0.5782], ["O", 0.7214, 0.2896, 0.5329], ["O", 0.0934, 0.4147, 0.9102], ["O", 0.3738, 0.9981, 0.7682], ["O", 0.346, 0.4574, 0.5952], ["O", 0.464, 0.2715, 0.9578], ["Ta", 0.96, 0.0313, 0.7505], ["Ta", 0.6825, 0.2884, 0.8566], ["O", 0.7349, 0.3088, 0.6553], ["O", 0.7975, 0.4178, 0.748], ["O", 0.1813, 0.5608, 0.6448], ["O", 0.5868, 0.8861, 0.7843], ["O", 0.7522, 0.5607, 0.6798], ["Si", 0.1162, 0.841, 0.5922], ["O", 0.3196, 0.3346, 0.8965], ["O", 0.9754, 0.9306, 0.7023], ["O", 0.8906, 0.1567, 0.7096]]}, "definitions": "The barrier for holes is the channel's valence edge less the insulator's, and that for electrons is the insulator's conduction edge less the channel's. By our own rule, the glass's valence edge passes over one filled level for every 20 anions, which in oxides usually puts it 0.2 to 0.7 eV under the highest, and with nitrogen can put it further. Its conduction edge passes over up to as many empty levels that are spread over fewer than ten atoms.", "run_times": ["r²SCAN and HSE06 on the channel's crystal in our DFT code (8 atoms): 26 s on 16 vCPUs (Intel Xeon).", "melt, quench and vibrations of the glass with PET-MAD, 6 runs (99 atoms): 1,942 to 2,043 s each on 4 vCPUs (AMD EPYC).", "r²SCAN relaxation of the glass in our DFT code, 6 runs (99 atoms): 217 to 488 s each on 16 vCPUs (AMD EPYC, Intel Xeon).", "levels of the glass in our DFT code, once with HSE06 and twice with dielectric-dependent PBE0, 6 runs (99 atoms): 219 to 528 s each on 16 vCPUs (AMD EPYC, Intel Xeon).", "melt and quench of the insulator on the channel with PET-MAD, 10 runs (213 atoms): 507 to 1,088 s each on 16 vCPUs (AMD EPYC, Intel Xeon).", "r²SCAN relaxation of the stack in our DFT code, 10 runs (213 atoms): 96 to 219 s each on 16 vCPUs (AMD EPYC, Intel Xeon)."]}